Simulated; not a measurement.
{"formula": "CuNi2F6", "space_group": "P4_2/mnm", "property": "band gap and magnetic moments under pressure", "method": {"name": "r²SCAN+U (U = 2.4 eV on Ni), from cells of slightly less and more volume with the shape and atoms relaxed, at 0 K", "program": "dft", "known_error": "In our tests of r²SCAN on nine mostly stiff crystals without moments, the gap's dE/d ln V was on average 1.0 eV from the measured one and its dE/dP 7 meV per GPa, though a soft crystal's error per GPa can be many times that, and those tests say nothing of a magnet's slopes."}, "notes": ["The remaining notes are on the crystal's structure and ground state.", "r²SCAN+U can choose the wrong magnetic order, or give one to a crystal that really has none."], "caution": "Some of these results are doubtful; see the notes after them.", "values": {"gap_slope_with_pressure_meV_per_GPa": 2.8, "gap_slope_with_log_volume_eV": -0.36, "least_direct_gap_slope_with_log_volume_eV": -0.43, "log_moment_slope_with_log_volume": 0.06, "hydrostatic_bulk_modulus_GPa": 127}, "structure": {"cell": {"a": 4.604, "c": 9.433}, "sites": [["Cu", "2a", 0, 0, 0], ["Ni", "4e", 0, 0, 0.3328], ["F", "4f", 0.2962, 0.2962, 0], ["F", "8j", 0.3015, 0.3015, 0.3292]], "relaxed_in": "r²SCAN+U (U = 2.4 eV on Ni)", "starting_structure": "a calculated one from the Alexandria database"}, "ground_state": {"method": "r²SCAN+U", "program": "dft", "energy_above_hull_meV_per_atom": 20, "band_gap_eV": 0.88, "magnetic_order": "antiferromagnetic"}, "notes_on_the_results": {"notes": ["With 2% less and more volume (steps of 0.02 in ln V), and the shape and atoms relaxed, in the same magnetic order, the pressure changes by +2.66 and −2.43 GPa, which is a bulk modulus of 127 GPa. Each 1% of volume changes a by 0.38% and c by 0.25%.", "The r²SCAN+U gap changes by +8 meV when squeezed and by −7 meV when stretched, so dE/d ln V is −0.36 eV and dE/dP is 2.8 meV per GPa.", "The least direct gap changes by +9 meV when squeezed and by −8 meV when stretched, so its dE/d ln V is −0.43 eV and its dE/dP is 3.4 meV per GPa.", "The integral of the spin density's size, which is 0.53 μB per atom, changes by −0.13% when squeezed and by +0.13% when stretched, so d ln m/d ln V is 0.06.", "In this method a strain lowers the structure's energy, so it is mechanically unstable, and these results are for it with its symmetry kept.", "A slope of under 1 eV in the volume is within the method's error, so even its sign is unsure.", "The remaining notes are on the crystal's structure and ground state.", "The crystal has moments on Cu, which has no U, and in our tests on such compounds the gap in r²SCAN+U was typically a third of HSE06's."]}, "run_times": {"this_property": ["r²SCAN+U relaxation in a fixed cell, 5 runs (18 atoms, 192 k-points, spin-polarised): from 20 s (2 steps) to 27 s (3 steps) on 16 vCPUs (AMD EPYC), summing to 1.9 min.", "r²SCAN+U single point with band energies, 3 runs (18 atoms, 192 k-points, bands at 41 k-points, spin-polarised): 14 to 18 s each on 16 vCPUs (AMD EPYC), summing to 50 s.", "Together these used 44 vCPU-minutes."]}}